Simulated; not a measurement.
{"material": "amorphous SiO₂/largely crystalline HfO₂ with an oxide layer of 50% Gd and 50% Ta", "family": "dipole layers between amorphous silica and largely crystalline hafnia", "design": {"dopant": "Gd", "codopant": "Ta", "share": 50}, "added_cations_1e14_per_cm2": {"Gd": 3.63, "Ta": 3.63}, "method": "Learned potentials made this structure. NEP89 quenched the two films, and PET-MAD relaxed them, and then, with every mass set to 25 u, melted the middle of the stack at 5000 K, held it at 3200 K for 4.5 ps, cooled it to 1400 K in 9 ps and then to 100 K, and relaxed it. r²SCAN in VASP at 420 eV (PAW, Γ point, dipole correction) then relaxed it for up to 12 steps, towards 0.12 eV/Å. Atoms tagged 0 stayed where the potentials put them, and those tagged 2 moved as one body. A threshold shift is the vacuum step of a blank, which is the same stack with a layer of HfO₂, less this stack's. The learned potential is poor for open 4f shells, so it melted Y in place of Gd, and only the DFT relaxation tells the two apart. There Gd is trivalent, with its 4f electrons held in the core, so their levels are left out of the gap. Our DFT code has no PAW file of Eu, Gd or Yb with 4f in the core, so VASP calculated these cells. The undoped ones are our DFT code's.", "check_against_measurements": "This method missed its check: for six elements, differences between mean shifts were 0.32 V off, where 0.25 was allowed and predicting no change gives 0.44. That supports a large change's direction, and not its size. The other quantities are unchecked. Measured with Gd alone, in other stacks: about −0.35 V from a cap of unknown dose, though +0.11 V without the gate's silicon overlayer (Caraveo-Frescas et al., Applied Physics Letters, 2012).", "limits": "There is no silicon channel, gate metal or fixed charge, and the layer was put at the interface by hand. The potentials have no explicit long-range electrostatics. PET-MAD's energies favour large dipoles more than r²SCAN's do, so it probably exaggerates differences between layers. The slab's free faces can set its gap. The melt's height is fixed by an assumed volume for each oxide, which the added thickness mostly repeats.", "note": "This is one small glass. Its step scatters from glass to glass by 0.6 to 1.2 V, depending on the layer, so only the mean of many is a prediction. A state's shares are of its weight inside VASP's PAW spheres, and another division would give other shares.", "zero_of_the_shifts": "The blank only adds HfO₂ to HfO₂, which should shift nothing, yet its vacuum step lies 0.26 ± 0.05 V from that of the stack with no layer, for an unknown cause. So the zero of these shifts is unsure by about that much, and those from the blank were mostly more negative than the measured ones. This layer's mean shift is negative from the blank and positive from the stack with no layer, so the calculation doesn't show which way it moves a threshold.", "threshold_shift_of_all_cells_V": {"mean": -0.164, "standard_error": 0.07, "cells": 128, "mean_from_the_stack_with_no_layer": 0.1}, "r2SCAN": {"vacuum_step_hafnia_less_silica_eV": -1.329, "slab_gap_eV": 3.666, "highest_filled_state_shares": {"Si": 0.0, "O": 0.95, "Hf": 0.05, "Ta": 0.0, "Gd": 0.0}, "lowest_empty_state_shares": {"Si": 0.01, "O": 0.17, "Hf": 0.16, "Ta": 0.61, "Gd": 0.06}, "threshold_shift_V": -0.044, "largest_force_left_eV_per_angstrom": 0.101, "dopants": {"Gd": {"effective_coordination_number": 5.08, "oxygen_bond_angstrom": 2.28, "share_of_its_oxygens_on_Si": 0.44, "share_of_its_oxygens_on_Hf": 0.33}, "Ta": {"effective_coordination_number": 4.89, "oxygen_bond_angstrom": 1.943, "share_of_its_oxygens_on_Si": 0.15, "share_of_its_oxygens_on_Hf": 0.65}}, "Si_O_Si_bridges": 42, "oxygens_on_one_Si": 13, "O_O_bonds": 0}, "structure_from_the_learned_potentials": {"cell_angstrom": [10.5, 10.5, 29.0], "elements": "Si Si Si O Si O Si O O O O Si Si Si Si O O Si O Si Si O O Si O Si O O Si O O Si O Si O Si Si O Si Si Si O O O O O O O O Si O O O O Si O O O O O O O O O O O O O O O O O O Hf Hf O O O O O O O O O Hf O O O O O O O O Hf O O O Hf O Hf O O Hf O Hf Hf Hf O O O Hf O O Hf Hf O O Hf O O Hf Hf O O O Hf Hf O O Hf Hf O Hf O O O O Hf Hf O O Hf O O O O O O O O Ta Gd Ta O Gd O O Gd Gd Ta Ta O O O O O O O", "tags": "101111000111011101011101101001101000010001110000010101001001000001010111211112112111222122212111221211221122222222112222112121111211212112121221111111111111111111111111", "positions_angstrom": [[2.234, 5.09, 10.97], [4.583, 10.281, 6.011], [5.335, 6.162, 10.874], [0.054, 9.051, 9.855], [9.392, 10.486, 13.583], [7.953, 3.982, 10.054], [7.96, 3.932, 8.397], [3.571, 0.845, 5.253], [2.392, 4.998, 7.515], [4.1, 2.085, 11.352], [5.697, 6.9, 9.502], [2.828, 1.603, 17.508], [2.43, 1.911, 5.77], [4.135, 3.212, 10.145], [7.484, 4.48, 11.542], [2.908, 0.822, 9.687], [4.439, 0.126, 7.614], [2.783, 0.653, 11.34], [9.932, 1.533, 7.269], [4.043, 8.568, 12.393], [10.225, 10.458, 10.634], [2.765, 5.116, 12.518], [4.771, 2.489, 8.792], [9.915, 6.001, 11.791], [6.747, 5.934, 11.629], [3.667, 1.329, 8.416], [2.838, 6.194, 9.848], [2.744, 3.464, 5.342], [8.448, 7.494, 6.568], [0.047, 3.512, 18.115], [4.265, 3.738, 15.328], [3.612, 7.319, 6.298], [2.584, 3.703, 10.166], [7.721, 10.218, 5.83], [0.664, 5.128, 5.649], [2.115, 6.365, 8.347], [6.062, 6.389, 8.037], [10.292, 6.821, 13.127], [2.249, 4.91, 5.89], [8.604, 1.15, 8.123], [9.87, 1.815, 5.666], [2.209, 1.159, 16.103], [9.261, 6.898, 10.576], [4.406, 7.121, 11.757], [9.361, 3.34, 5.328], [0.924, 1.578, 5.201], [7.606, 2.42, 7.938], [9.434, 7.773, 7.846], [8.337, 8.736, 5.528], [10.055, 7.607, 9.317], [4.711, 6.505, 7.176], [4.956, 4.549, 10.624], [7.852, 10.403, 7.442], [9.371, 10.159, 11.982], [9.651, 4.77, 6.072], [9.295, 4.494, 7.644], [0.634, 6.509, 8.888], [6.132, 10.405, 5.484], [3.072, 6.178, 5.242], [1.994, 5.127, 16.394], [4.128, 8.732, 5.712], [7.008, 7.414, 7.262], [8.808, 6.131, 5.738], [6.715, 4.896, 8.026], [2.352, 7.602, 7.308], [7.385, 8.133, 19.144], [8.712, 0.802, 5.086], [0.636, 5.188, 11.144], [2.51, 1.845, 7.397], [9.219, 0.812, 9.613], [7.701, 5.517, 15.408], [1.097, 0.611, 11.219], [8.696, 1.673, 23.84], [2.415, 6.876, 19.888], [7.21, 9.394, 17.559], [4.364, 1.021, 17.719], [0.67, 7.108, 18.502], [8.666, 3.424, 21.886], [10.098, 4.053, 15.375], [0.265, 9.916, 14.327], [1.012, 8.659, 23.914], [7.034, 3.14, 16.215], [2.125, 8.628, 16.219], [2.218, 0.918, 18.892], [4.821, 5.161, 22.37], [8.7, 8.666, 23.85], [8.664, 10.413, 21.894], [5.17, 3.861, 18.025], [5.941, 3.415, 22.074], [3.451, 1.666, 23.852], [8.669, 6.924, 21.885], [4.524, 1.718, 20.226], [0.696, 6.918, 22.085], [3.699, 3.663, 19.742], [9.072, 5.731, 17.74], [9.853, 5.173, 20.3], [3.452, 8.657, 23.84], [7.41, 6.915, 23.466], [2.248, 9.072, 19.814], [10.076, 5.17, 22.372], [5.862, 1.269, 13.916], [6.362, 8.379, 15.784], [7.405, 3.419, 23.466], [3.417, 6.895, 21.892], [5.621, 6.989, 19.256], [3.981, 10.302, 19.572], [10.076, 8.664, 22.383], [3.411, 10.418, 21.896], [3.412, 3.406, 21.886], [3.45, 5.152, 23.846], [10.077, 1.667, 22.378], [1.01, 1.668, 23.909], [1.007, 5.167, 23.904], [7.408, 10.417, 23.474], [4.352, 8.086, 16.401], [7.09, 0.469, 18.742], [0.689, 3.417, 22.088], [2.161, 10.413, 23.484], [6.261, 8.662, 23.898], [0.69, 10.414, 22.1], [9.312, 3.32, 19.687], [2.259, 10.272, 14.633], [6.256, 5.166, 23.896], [5.153, 8.99, 18.038], [8.697, 5.174, 23.837], [7.196, 4.892, 17.312], [6.291, 1.906, 17.657], [2.818, 8.38, 13.491], [5.588, 6.206, 17.252], [2.16, 6.909, 23.477], [8.933, 6.862, 19.632], [4.738, 8.532, 20.348], [4.82, 1.666, 22.376], [9.986, 8.643, 20.266], [6.258, 1.672, 23.899], [8.081, 9.545, 14.098], [3.54, 6.899, 18.283], [4.828, 8.661, 22.374], [0.581, 10.291, 19.731], [5.936, 10.416, 22.09], [4.686, 5.348, 20.256], [2.16, 3.413, 23.475], [5.942, 6.911, 22.076], [2.146, 4.933, 19.847], [0.167, 9.982, 17.852], [9.095, 1.503, 13.933], [7.684, 3.173, 18.648], [6.739, 0.437, 16.245], [0.129, 6.812, 15.736], [4.269, 9.804, 15.288], [0.416, 8.287, 17.053], [4.63, 2.846, 13.31], [6.164, 10.065, 14.526], [8.961, 8.484, 16.747], [8.213, 3.369, 14.377], [3.862, 6.398, 15.402], [5.441, 9.048, 13.065], [1.913, 6.444, 14.165], [8.592, 7.345, 14.817], [0.144, 4.882, 16.857], [3.915, 4.851, 16.686], [10.152, 1.578, 20.238], [8.885, 4.816, 12.345], [2.868, 3.211, 17.824], [7.202, 5.722, 19.389], [3.525, 9.672, 11.355], [6.714, 3.501, 12.583], [2.816, 0.932, 13.081]]}, "structure_after_r2SCAN": {"cell_angstrom": [10.5, 10.5, 29.0], "elements": "Si Si Si O Si O Si O O O O Si Si Si Si O O Si O Si Si O O Si O Si O O Si O O Si O Si O Si Si O Si Si Si O O O O O O O O Si O O O O Si O O O O O O O O O O O O O O O O O O Hf Hf O O O O O O O O O Hf O O O O O O O O Hf O O O Hf O Hf O O Hf O Hf Hf Hf O O O Hf O O Hf Hf O O Hf O O Hf Hf O O O Hf Hf O O Hf Hf O Hf O O O O Hf Hf O O Hf O O O O O O O O Ta Gd Ta O Gd O O Gd Gd Ta Ta O O O O O O O", "tags": "101111000111011101011101101001101000010001110000010101001001000001010111211112112111222122212111221211221122222222112222112121111211212112121221111111111111111111111111", "positions_angstrom": [[2.246, 5.053, 10.914], [4.583, 10.281, 6.011], [5.385, 6.118, 10.878], [0.142, 9.061, 9.785], [9.599, 10.36, 13.552], [8.023, 3.988, 10.04], [7.96, 3.932, 8.397], [3.571, 0.845, 5.253], [2.392, 4.998, 7.515], [4.105, 2.052, 11.317], [5.723, 6.878, 9.513], [3.092, 1.533, 17.423], [2.43, 1.911, 5.77], [4.149, 3.204, 10.137], [7.577, 4.469, 11.527], [2.914, 0.788, 9.666], [4.439, 0.126, 7.614], [2.855, 0.606, 11.313], [9.932, 1.533, 7.269], [4.19, 8.563, 12.327], [10.298, 10.444, 10.598], [2.783, 5.077, 12.448], [4.771, 2.489, 8.792], [10.007, 5.999, 11.741], [6.796, 5.893, 11.63], [3.667, 1.329, 8.416], [2.852, 6.187, 9.833], [2.744, 3.464, 5.342], [8.448, 7.494, 6.568], [0.301, 3.387, 17.962], [4.505, 3.676, 15.253], [3.612, 7.319, 6.298], [2.604, 3.678, 10.104], [7.721, 10.218, 5.83], [0.664, 5.128, 5.649], [2.115, 6.365, 8.347], [6.062, 6.389, 8.037], [10.475, 6.804, 13.051], [2.249, 4.91, 5.89], [8.604, 1.15, 8.123], [9.87, 1.815, 5.666], [2.462, 1.082, 16.027], [9.31, 6.926, 10.575], [4.461, 7.07, 11.765], [9.361, 3.34, 5.328], [0.924, 1.578, 5.201], [7.606, 2.42, 7.938], [9.434, 7.773, 7.846], [8.337, 8.736, 5.528], [10.085, 7.626, 9.298], [4.711, 6.505, 7.176], [4.982, 4.518, 10.639], [7.852, 10.403, 7.442], [9.494, 10.051, 11.951], [9.651, 4.77, 6.072], [9.295, 4.494, 7.644], [0.635, 6.502, 8.875], [6.132, 10.405, 5.484], [3.072, 6.178, 5.242], [2.235, 5.068, 16.312], [4.128, 8.732, 5.712], [7.008, 7.414, 7.262], [8.808, 6.131, 5.738], [6.715, 4.896, 8.026], [2.352, 7.602, 7.308], [7.64, 8.019, 19.027], [8.712, 0.802, 5.086], [0.647, 5.116, 11.049], [2.51, 1.845, 7.397], [9.25, 0.797, 9.611], [7.865, 5.387, 15.373], [1.165, 0.582, 11.233], [9.008, 1.585, 23.682], [2.598, 6.805, 19.756], [7.442, 9.298, 17.476], [4.625, 0.954, 17.606], [0.904, 7.005, 18.381], [8.978, 3.336, 21.728], [10.348, 3.98, 15.212], [0.464, 9.755, 14.297], [1.324, 8.571, 23.756], [7.313, 3.009, 16.183], [2.364, 8.507, 16.116], [2.491, 0.839, 18.803], [5.133, 5.073, 22.212], [9.012, 8.577, 23.692], [8.976, 10.324, 21.736], [5.44, 3.772, 17.92], [6.253, 3.326, 21.916], [3.763, 1.578, 23.694], [8.981, 6.835, 21.726], [4.841, 1.627, 20.079], [1.008, 6.829, 21.927], [4.01, 3.572, 19.624], [9.315, 5.612, 17.631], [10.152, 5.091, 20.154], [3.764, 8.568, 23.682], [7.722, 6.826, 23.308], [2.535, 8.99, 19.679], [10.388, 5.081, 22.213], [6.18, 1.206, 13.835], [6.578, 8.267, 15.694], [7.717, 3.331, 23.308], [3.729, 6.807, 21.734], [5.889, 6.884, 19.186], [4.26, 10.204, 19.451], [10.388, 8.576, 22.225], [3.723, 10.33, 21.737], [3.724, 3.317, 21.728], [3.762, 5.064, 23.688], [10.389, 1.579, 22.22], [1.322, 1.579, 23.75], [1.319, 5.079, 23.746], [7.72, 10.328, 23.316], [4.603, 8.0, 16.331], [7.402, 0.359, 18.655], [1.001, 3.329, 21.93], [2.473, 10.324, 23.326], [6.573, 8.574, 23.74], [1.002, 10.326, 21.942], [9.602, 3.235, 19.558], [2.446, 10.174, 14.595], [6.567, 5.077, 23.738], [5.396, 8.942, 17.935], [9.009, 5.085, 23.679], [7.422, 4.773, 17.262], [6.562, 1.794, 17.611], [2.996, 8.386, 13.45], [5.839, 6.123, 17.203], [2.472, 6.82, 23.319], [9.202, 6.763, 19.494], [5.046, 8.466, 20.218], [5.132, 1.578, 22.218], [10.298, 8.542, 20.126], [6.57, 1.584, 23.741], [8.279, 9.452, 14.072], [3.785, 6.834, 18.202], [5.14, 8.572, 22.216], [0.859, 10.213, 19.597], [6.248, 10.328, 21.932], [5.033, 5.212, 20.128], [2.472, 3.325, 23.317], [6.254, 6.823, 21.917], [2.479, 4.863, 19.745], [0.434, 9.909, 17.729], [9.386, 1.389, 13.908], [7.944, 3.076, 18.593], [6.928, 0.333, 16.184], [0.328, 6.715, 15.649], [4.491, 9.722, 15.224], [0.638, 8.204, 16.937], [4.819, 2.704, 13.275], [6.358, 9.978, 14.458], [9.178, 8.385, 16.677], [8.411, 3.238, 14.298], [4.12, 6.333, 15.329], [5.613, 9.037, 12.946], [2.107, 6.416, 14.105], [8.764, 7.22, 14.732], [0.376, 4.781, 16.723], [4.154, 4.788, 16.614], [10.454, 1.5, 20.097], [8.956, 4.86, 12.338], [3.13, 3.14, 17.734], [7.486, 5.629, 19.301], [3.643, 9.639, 11.273], [6.856, 3.429, 12.523], [2.956, 0.83, 13.055]]}, "run_times": ["melt and quench of 2 cells with the learned potential PET-MAD, 64 runs (168 atoms): 2,312 to 5,656 s each on 4 vCPUs (AMD EPYC, Intel Xeon).", "r²SCAN relaxation in VASP, 128 runs (168 atoms): 1,260 to 5,704 s each on 16 vCPUs (AMD EPYC, Intel Xeon).", "HSE06 single point in VASP, 4 runs (168 atoms): 2,047 to 4,325 s each on 16 vCPUs (AMD EPYC)."]}